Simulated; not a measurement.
{"formula": "CaIn2S4", "space_group": "Imma", "property": "elastic stiffness", "method": {"name": "r²SCAN, from the stresses under strains of about 1% with the atoms relaxed, at 0 K", "program": "dft", "known_error": "In our tests of r²SCAN on semiconductors and insulators without moments, the bulk modulus was typically 6% from the measured one (167 crystals), and the shear modulus 4%, mostly too high (57)."}, "notes": ["The constants are the independent ones, in Voigt's notation, with x along a and y in the plane of a and b.", "The first three moduli are a polycrystal's, as Hill's means of Reuss's and Voigt's bounds, and they give the sound speeds and the Debye temperature. The hydrostatic bulk modulus is a single crystal's, in the limit of zero pressure. The minimum conductivity is Cahill's estimate of what vibrations alone would carry in the same solid fully disordered, at high temperature, and isn't the crystal's.", "An elastically stable crystal can still have unstable vibrations."], "structure": {"cell": {"a": 7.75, "b": 7.957, "c": 10.994}, "sites": [["Ca", "4c", 0.25, 0.25, 0.25], ["In", "4a", 0, 0, 0], ["In", "4e", 0, 0.25, 0.6381], ["S", "8h", 0, 0.0064, 0.2368], ["S", "8i", 0.2342, 0.25, 0.997]], "relaxed_in": "r²SCAN", "starting_structure": "a calculated one from the Materials Project"}, "values": {"bulk_modulus_GPa": 67.5, "shear_modulus_GPa": 23.2, "young_modulus_GPa": 62.5, "poisson_ratio": 0.35, "elastically_stable": true, "elastic_constants_GPa": {"C11": 101, "C12": 39.3, "C13": 55.2, "C22": 111, "C23": 60.0, "C33": 87.4, "C44": 33.9, "C55": 29.0, "C66": 13.8}, "density_g_per_cm3": 3.9, "hydrostatic_bulk_modulus_GPa": 67.4, "bulk_modulus_bounds_GPa": [67.4, 67.6], "shear_modulus_bounds_GPa": [21.5, 25.0], "universal_anisotropy_index": 0.82, "bulk_over_shear_modulus": 2.91, "young_moduli_along_x_y_z_GPa": [66.3, 69.4, 41.7], "linear_compressibilities_along_x_y_z_per_TPa": [5.46, 4.41, 4.97], "longitudinal_sound_speed_km_per_s": 5.03, "transverse_sound_speed_km_per_s": 2.44, "mean_sound_speed_km_per_s": 2.74, "debye_temperature_K": 282, "minimum_lattice_thermal_conductivity_W_per_m_K": 0.66}, "measured": ["Measured on CaIn2S4 (spinel, Fd-3m): density 4.1 g/cm³."], "ground_state": {"method": "r²SCAN", "program": "dft", "energy_above_hull_meV_per_atom": 45, "magnetic_order": "none"}, "notes_on_the_results": {"notes": ["The remaining notes are on the crystal's structure and ground state.", "At its size, the gap in r²SCAN is typically 20 to 40% too narrow, by our tests, and can be under half the real one."]}, "run_times": {"this_property": ["r²SCAN relaxation in a fixed cell for the elastic constants, 4 runs (14 atoms, 180 k-points): from 21 s to 44 s (both of those: 4 steps) on 16 vCPUs, summing to 1.9 min.", "r²SCAN relaxation in a fixed cell for the elastic constants, 3 runs (14 atoms, 180 k-points, 4 steps): 4 s each on one H100 GPU, summing to 11 s.", "Together these used 30 vCPU-minutes and 11 s of an H100."]}}